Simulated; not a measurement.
{"formula": "La2PtAl3", "space_group": "R-3m", "property": "optical response and colour of a metal", "method": {"name": "r²SCAN", "program": "dft", "known_error": "In our tests on 21 metals, its reflectance near 633 nm missed the measured one by 4 percentage points in the median, but by 19 to 28 in copper, TiN and AuAl₂, and in an earlier test by 38 in VN."}, "notes": ["The spectrum is that of independent particles, without local fields or spin–orbit coupling. The free electrons' damping isn't calculated, but taken as 0.1 eV. The transitions between bands are smeared by 0.1 eV, and their lifetimes, which would smooth peaks and dips, are left out.", "A reflectance is a flat surface's at normal incidence, and the colour is that of its mirror reflection in daylight. They and ε are means over polarisations. The film is free-standing and has that mean ε, and the sunlight is AM1.5G. The sphere is far smaller than the wavelength, and a value for a range is a mean over photon energy.", "r²SCAN misplaces the f levels of La, so the transitions from or to them are unreliable.", "The lowest plasmon is taken as the first energy at which ε₁ rises through zero with an ε₂ under 2, or under 5 if that zero is sharp. The strongest peak of energy loss can lie far higher. Over 8 eV ε₁ often grazes zero, so the plasmon can be many eV wide, and another zero could have counted. Its energy hasn't been tested against measurement."], "values": {"unscreened_plasma_energy_of_free_electrons_eV": 4.23, "least_unscreened_plasma_energy_over_polarisations_eV": 4.08, "polarisation_of_plasmon_and_onset": "none, as they are those of the mean ε", "lowest_plasmon_eV": 13.42, "interband_onset_eV": null, "reflectance_percent": {"450 nm": 60, "550 nm": 62, "633 nm": 62, "650 nm": 62}, "permittivity_at_633_nm": {"ε1": -6.4, "ε2": 23}, "interband_ε2": {"0.5 eV": 52, "0.75 eV": 57, "1 eV": 52, "1.25 eV": 41, "1.5 eV": 30, "2 eV": 22, "3 eV": 11, "5 eV": 8.9}, "plasmonic_quality_−ε1/ε2_at_633_nm": 0.28, "colour_CIELAB": {"L*": 83, "a*": -1, "b*": 2, "C*": 2}, "sunlight_absorbed_by_an_opaque_piece_percent": 35, "daylight_through_a_10_nm_film_percent": 21, "width_of_hyperbolic_range_eV": 0.0, "absorption_of_a_small_sphere_in_water_um2_per_um3": {"400 to 700 nm": 16, "700 to 1350 nm": 4.1}, "mean_interband_ε2_from_800_to_2500_nm": 47}, "structure": {"cell": {"a": 5.675, "c": 13.664}, "sites": [["La", "6c", 0, 0, 0.3752], ["Pt", "3a", 0, 0, 0], ["Al", "9d", 0.5, 0, 0.5]], "relaxed_in": "r²SCAN", "starting_structure": "a calculated one from the Alexandria database"}, "ground_state": {"method": "r²SCAN", "program": "dft", "energy_above_hull_meV_per_atom": 50, "magnetic_order": "none"}, "notes_on_the_results": {"notes": ["The free electrons' plasma energy is 4.23 eV (4.1 across c and 4.5 along c). With the transitions between bands, the lowest plasmon lies at 13.42 eV, where the mean ε₁ rises through zero and ε₂, with the free electrons' part, is 0.57.", "The mean ε₂ of the transitions between bands is already over 1 at 0.3 eV, the lowest energy that is looked at, so no onset is given. A clear window, in which it stays under 1 just above the plasmon, is looked for only where the plasmon lies under 5 eV.", "The absorption of a small sphere of it in water has no strong, clear peak between 0.5 and 5 eV, but rises to 58 μm² per μm³ by 5 eV. The sphere's plasmon needs ε₁ near −3.5 and a small ε₂.", "From 4.21 eV to 4.63 eV, ε₁ is negative for one polarisation and positive for another, and that is the widest of several such stretches. But to count as hyperbolic it has to be larger in size than ε₂ in both, and no such range is 0.05 eV wide. Within that stretch it comes nearest at 4.52 eV, where ε is 0.83 + 9.0i across c and −1.8 + 9.5i along c.", "The remaining notes are on the crystal's structure and ground state.", "Another structure of this formula, one from Alexandria in space group P6_3/mmc, lies 18 meV per atom below the crystal."]}, "run_times": {"this_property": ["r²SCAN single point with independent-particle optics (6 atoms, 8×8×8 k-mesh, 93 bands, k·p interpolation between the k-points): 86 s on 4 vCPUs (Intel Xeon)."]}}